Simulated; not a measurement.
{"formula": "Cu2WTe4", "space_group": "I-42m", "property": "Bader charges", "method": {"name": "r²SCAN+rVV10, with Bader's analysis of the density", "program": "our DFT code", "known_error": "In our tests on over 100 crystals, our DFT code's and VASP's mean charges of an element differed by 0.01 e in the median, and by about 0.3 e at most, in perchlorates, where our DFT code's match a calculation with all the electrons."}, "notes": ["A Bader charge is not an oxidation state: in a salt it's usually smaller, and in an alloy it also counts how the atoms share the space.", "Our own script averages the atoms' charges, and gives any maximum of the density on a bond between two like atoms of a non-metal or metalloid to those atoms.", "The values leave out spin–orbit coupling.", "The remaining notes are on the crystal's structure and ground state.", "r²SCAN+rVV10 puts Cu's and Ag's filled d levels too high, so such a compound's gap is typically 0.6 to 1.1 eV too narrow, and can close.", "With spin–orbit coupling a gap in r²SCAN+rVV10 is usually too narrow, so it needn't be nearer the real one than the gap without."], "structure": {"cell": {"a": 5.728, "c": 11.866}, "sites": [["Cu", "4c", 0, 0.5, 0], ["W", "2a", 0, 0, 0], ["Te", "8i", 0.2509, 0.2509, 0.1326]], "relaxed_in": "r²SCAN+rVV10", "starting_structure": "a calculated one from the Alexandria database"}, "values": {"mean_charges_e": {"Cu": 0.14, "W": 0.86, "Te": -0.29}, "mean_basin_volumes_Å3": {"Cu": 15.3, "W": 18.4, "Te": 36.4}}, "ground_state": {"method": "r²SCAN+rVV10", "program": "our DFT code", "energy_above_hull_meV_per_atom": 34, "magnetic_order": "none"}, "notes_on_the_results": {"notes": ["The remaining notes are on the crystal's structure and ground state.", "An estimate puts this formula's other structure higher. It rests on a stored DFT result in our DFT code's r²SCAN+rVV10."]}, "run_times": {"this_property": ["Our DFT code, r²SCAN+rVV10 single point with Bader charges (7 atoms, 200 k-points): 37 s on 4 vCPUs (AMD EPYC)."]}}